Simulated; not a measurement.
{"formula": "Pb2MnWO6", "space_group": "Fm-3m", "property": "phonon spectrum", "method": {"name": "harmonic phonons by finite displacements in r²SCAN+U", "program": "Our DFT code for the forces and phonopy 4.13 for the interpolation, with our own scripts for the force constants and sums", "known_error": "In our tests of r²SCAN, 11 of 136 crystals with a measured structure had an imaginary mode, and in 7 crystals whose lowest mode was at 20i to 73i cm⁻¹, VASP's lay within 9 cm⁻¹ of it."}, "notes": ["The force constants are from frozen waves at 4 distinct wavevectors, on a superlattice that is at least 11 Å across.", "Its magnetic state has less symmetry than its space group, as has any distortion that comes with it, which can split modes, and where it makes two kinds of one named point, the softer is listed.", "The LO–TO splitting is from Born charges and ε∞ found by perturbation theory in our DFT code with PBEsol+U, on the crystal as relaxed in PBEsol+U, with a U of 3.9 eV on Mn and 6.2 eV on W, so the longitudinal modes and the highest frequency are less sure than the rest.", "The zone's boundary is listed only where a wave doubles the cell.", "The dispersion's lines are in the reciprocal axes of the conventional cell, and run from Γ up to the wave that doubles the primitive cell. A point with * is interpolated, which is least sure for the lowest branches, and can make a real mode imaginary. At ζ = 0 the longitudinal modes have their shift for that direction. The moments make some equivalent directions unlike. Each line is only one of those, and its indices don't say which.", "A negative frequency is an imaginary one.", "The vibrations are calculated without spin–orbit coupling, which can shift them with such heavy atoms.", "The remaining notes are on the crystal's structure and ground state.", "A real form can lie above another if it is made at high pressure or temperature. DFT can also misrank two forms, as r²SCAN puts rutile above anatase, and hcp Co above bcc.", "In our tests on oxides, the gap in r²SCAN with a U missed measured ones by 0.5 eV on average, and was about as often too wide as too narrow.", "With spin–orbit coupling a gap in r²SCAN+U is usually too narrow, so it needn't be nearer the real one than the gap without.", "r²SCAN+U can choose the wrong magnetic order, or give one to a crystal that really has none."], "caution": "Some of these results are doubtful; see the notes after them.", "values": {"has_imaginary_modes": true, "most_imaginary_frequency_cm-1": -169, "most_imaginary_at": "Γ", "highest_frequency_cm-1": 844, "optical_frequencies_at_gamma_cm-1": [-169, -169, -169, -109, -109, -107, 13, 13, 13, 124, 126, 126, 164, 164, 167, 256, 256, 256, 368, 368, 368, 590, 590, 600, 600, 600, 844], "frequencies_at_zone_boundary_cm-1": {"X": [-160, -82, -82, -56, -56, -4, 76, 76, 100, 108, 126, 126, 137, 140, 177, 192, 193, 210, 281, 281, 345, 345, 383, 420, 585, 585, 595, 604, 722, 824], "L": [-106, -105, -105, -82, -82, -35, 41, 41, 47, 53, 53, 64, 149, 186, 186, 209, 209, 220, 245, 245, 356, 356, 370, 411, 547, 547, 630, 630, 737, 832]}, "dispersion_cm-1": {"(ζ, 0, 0)": {"ζ = 0": [-169, -169, -169, -109, -107, 0, 0, 0, 13, 13, 13, 89, 124, 126, 127, 164, 167, 244, 256, 256, 360, 368, 368, 368, 590, 590, 600, 600, 695, 844], "ζ = 1/2*": [-165, -113, -112, -83, -82, -14, -12, 14, 53, 53, 79, 126, 145, 147, 152, 181, 181, 208, 263, 263, 358, 359, 371, 394, 587, 593, 594, 594, 716, 838], "ζ = 1": [-160, -82, -82, -56, -56, -4, 76, 76, 100, 108, 126, 126, 137, 140, 177, 192, 193, 210, 281, 281, 345, 345, 383, 420, 585, 585, 595, 604, 722, 824]}, "(ζ, ζ, 0)": {"ζ = 0": [-169, -169, -169, -109, -108, 0, 0, 0, 13, 13, 13, 86, 124, 126, 127, 164, 166, 246, 256, 256, 352, 368, 368, 368, 590, 590, 600, 600, 683, 844], "ζ = 1/2*": [-116, -107, -105, -69, -49, -37, -34, 39, 48, 53, 84, 118, 133, 172, 189, 194, 207, 221, 236, 275, 328, 359, 395, 396, 545, 589, 594, 630, 730, 832], "ζ = 1": [-160, -82, -82, -56, -56, -4, 76, 76, 100, 108, 126, 126, 137, 140, 177, 192, 193, 210, 281, 281, 345, 345, 383, 420, 585, 585, 595, 604, 722, 824]}, "(ζ, ζ, ζ)": {"ζ = 0": [-169, -169, -169, -109, -107, 0, 0, 0, 13, 13, 13, 91, 124, 126, 127, 164, 167, 242, 256, 256, 364, 368, 368, 368, 590, 590, 600, 600, 701, 844], "ζ = 1/4*": [-148, -139, -138, -94, -93, -27, -25, -23, 40, 40, 68, 105, 107, 160, 161, 188, 191, 233, 247, 247, 362, 363, 365, 393, 564, 565, 619, 620, 717, 840], "ζ = 1/2": [-106, -105, -105, -82, -82, -35, 41, 41, 47, 53, 53, 64, 149, 186, 186, 209, 209, 220, 245, 245, 356, 356, 370, 411, 547, 547, 630, 630, 737, 832]}}, "density_of_states": {"bin_width_cm-1": 50, "percent_of_modes": [4, 10, 8, 9, 8, 5, 3, 7, 3, 0, 1, 7, 6, 0, 3, 0, 3], "percent_imaginary": 22.1}, "mean_frequency_cm-1": null, "zero_point_energy_meV_per_atom": null, "vibrational_entropy_J_per_K_mol_atoms": null, "isochoric_heat_capacity_J_per_K_mol_atoms": null}, "structure": {"cell": {"a": 8.101}, "sites": [["Pb", "8c", 0.25, 0.25, 0.25], ["Mn", "4a", 0, 0, 0], ["W", "4b", 0.5, 0.5, 0.5], ["O", "24e", 0.2633, 0, 0]], "relaxed_in": "r²SCAN+U (U = 1.7 eV on Mn and 3 eV on W)", "starting_structure": "a calculated one from the Materials Project"}, "ground_state": {"method": "r²SCAN+U", "program": "our DFT code", "energy_above_hull_meV_per_atom": 44, "magnetic_order": "antiferromagnetic"}, "notes_on_the_results": {"notes": ["There are imaginary modes at 4 of the 4 wavevectors that were calculated. The lowest calculated mode is 169i cm⁻¹ at Γ. It has 100% of its kinetic energy on O. O moves furthest. So the crystal would distort at 0 K, unless zero-point motion prevents it. Heat can make such a structure stable, which harmonic phonons can't show.", "The optical frequencies at Γ are without the shift of the longitudinal modes, which takes none above the highest.", "The sums over the modes don't count as values, since they need every mode to be real. With every imaginary mode, which is 22.1% of all, taken as a real one of the same size, the sums over the zone give a mean frequency of 264 cm⁻¹, a zero-point energy of 49.1 meV per atom, and at 298 K an entropy of 31.8 and a heat capacity of 20.9 J/(K·mol of atoms). The lowest gap in the spectrum runs from 420 to 545 cm⁻¹.", "The forces are those of its calculated antiferromagnetic order at 0 K.", "The remaining notes are on the crystal's structure and ground state.", "The crystal lies 44 meV per atom above another structure of this formula, one from the Materials Project in space group Pnma."]}, "run_times": {"this_property": ["Our DFT code, r²SCAN+U single point (20 atoms, 108 k-points, spin-polarised): 33 s on 4 vCPUs (AMD EPYC).", "Our DFT code, r²SCAN+U single point, 34 runs (spin-polarised): from 28 s (20 atoms, 108 k-points) to 90 s (40 atoms, 54 k-points) on 16 vCPUs (AMD EPYC), summing to 33 min.", "Our DFT code, PBEsol+U single point, 2 runs (20 atoms, spin-polarised): 12 s (32 k-points) and 29 s (196 k-points) on 4 vCPUs (AMD EPYC).", "Our DFT code, PBEsol+U relaxation (20 atoms, 32 k-points, spin-polarised, 9 steps): 33 s on 4 vCPUs (AMD EPYC).", "Our DFT code, PBEsol+U single point with band energies, 3 runs (20 atoms, 196 k-points, spin-polarised): from 12 s (bands at 12 k-points) to 15 s (bands at 47 k-points) on 16 vCPUs (AMD EPYC), summing to 41 s.", "Our DFT code, PBEsol+U DFPT permittivity and Born charges with their ground state (20 atoms, 64 k-points, further k-points of its own for the field's response, spin-polarised): 54 s on 16 vCPUs (AMD EPYC).", "phonopy, phonon spectrum and thermal properties from given force constants (10 atoms): 4 s on 4 vCPUs (Intel Xeon).", "phonopy, phonon density of states from given force constants (10 atoms): 2 s on 4 vCPUs (Intel Xeon).", "phonopy, phonon dispersion from given force constants (10 atoms): 1 s on 4 vCPUs (Intel Xeon).", "Together these used 9.3 vCPU-hours."]}}